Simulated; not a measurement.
{"property": "adsorption energy", "adsorbate": "SiMe2(NMe2)2", "adsorbate_name": "bis(dimethylamino)dimethylsilane", "adsorbate_formula": "C6H18N2Si", "surface": "bare Cu(111)", "series": ["Adsorption of SiMe2(NMe2)2 on the close-packed faces of bare metals, changing the metal", "Adsorption of SiMe2(NMe2)2 on the metals, nitrides and oxides that meet in selective deposition, changing the surface"], "definition": "The energy of the slab with one adsorbate, less those of the relaxed clean slab and the free adsorbate, so that a negative one means binding. It has no zero-point, thermal or spin–orbit term.", "method": "Plane-wave PAW DFT, with a dipole correction and Gaussian smearing of 0.2 eV, extrapolated to none. r²SCAN+rVV10 relaxed the slabs at a cutoff of 570 eV with a shifted 2×2 mesh, and their energies are single points with a shifted 4×4 mesh. rev-vdW-DF2 and vdW-DF2 each relaxed the lowest structure and its references again, with no search of its own (so a looser form may be lower in it) and with the slab scaled to its own lattice, at 510 eV (570 for vdW-DF2). The free adsorbate is in a box, at Γ with 0.01 eV of smearing, relaxed from a conformer that the learned potential OrbMol chose. The DFT code's cutoffs are the middle of a smooth edge, and its single points have its search for lower electronic states. The slab's runs have no spin.", "slab": "The slab was cut from the bulk crystal, with 4 atomic layers. The lowest 2 are held at the bulk's places. Its cell has 64 Cu, and one adsorbate on one side, which is 1.14 per nm².", "search": "The learned potential PET-MAD with D3 and another learned potential proposed poses from 240 starts and 48 further moves. DFT took a few steps in 10 trials, and went on to relax 3. The search was for the whole molecule, and didn't look for its reactions, whose products may lie much lower. Starts were put in contact, so a barrier may lie between the gas and a structure here.", "known_errors": "Against 16 measured energies of NH₃ and small organic molecules on Cu, Ag, Au and Pt, r²SCAN+rVV10 failed our check. It missed them by 0.22 eV on average (31% of their mean), always binding too strongly, and changes between like cases by 0.22 eV (42%). The other methods' errors in the energies were 11% in rev-vdW-DF2, 34% in vdW-DF2 and 55% in RPBE (4 cases). None of those adsorbates had Si. Against the RPA on its own structures, on Cu, Ru, Mo and TiN, r²SCAN+rVV10 bound molecules more strongly by 0.42 eV on average (44%, in 38 cases), and atoms and radicals by 0.45 eV (12%, in 17). rev-vdW-DF2 did so by 21% and 13%. In 70 random cases, two searches that were at least as thorough as this one differed by over 0.05 eV in five (by up to 1.2 eV, or about 50%), and in a sixth only one of them found a minimum with the molecule whole. So a lower structure is missed in a few per cent or more. In 25 cases, 1.3 to 2 times the area moved the energy by 0.02 eV on average (1%), and 0.19 at most. On ten metallic faces two more held layers moved CO's and O's energies by 0.06 eV on average (2%), and by 0.13 at most.", "adsorption_energy_eV": {"r²SCAN+rVV10": -1.15, "rev-vdW-DF2": -0.82, "vdW-DF2": -0.56}, "agreement": "The 3 functionals agree on the sign. They span 0.59 eV, or 51% of r²SCAN+rVV10's value.", "log10_of_the_desorption_rate_per_s": {"about": "Only an estimate, which takes the binding energy for the barrier. Its prefactor of 1e16 per second is assumed, and could be off by two or three powers of ten. Each 0.1 eV of error in the energy is about another, and r²SCAN+rVV10 mostly binds too strongly, so the true rate is probably higher, and may lie outside the range. A reaction may come first.", "150 °C": {"r²SCAN+rVV10": 2, "range_over_the_functionals": [2, 9]}, "300 °C": {"r²SCAN+rVV10": 6, "range_over_the_functionals": [6, 11]}}, "in_r²SCAN+rVV10": {"geometry": {"about": "A bond here is a distance within 0.4 Å of the sum of two covalent radii, or 0.3 Å with H.", "binding": "2 of its N are each bonded to 1 Cu of the surface.", "bonds_to_the_surface": {"adsorbate N (which had bonds to 2 C and 1 Si) to surface Cu": {"ang": [2.32, 2.33], "bond_index_ICOBI": [0.13, 0.13]}}, "height_of_its_lowest_N_over_the_outermost_Cu_ang": 2.52, "its_most_changed_bonds_free_and_adsorbed_ang": {"Si–N": [[1.724, 1.781], [1.724, 1.78]], "C–N": [[1.445, 1.479], [1.445, 1.477], [1.448, 1.479], [1.448, 1.477]], "Si–C": [[1.871, 1.855], [1.871, 1.875]]}, "largest_move_in_the_slab_but_for_H_ang": {"Cu": 0.21}, "shortest_distance_to_its_periodic_images_ang": 3.0}, "parts_of_the_energy_eV": {"straining_the_slab": 0.2, "straining_the_adsorbate": 0.56, "between_its_periodic_images_without_the_slab": -0.03, "joining_the_two_in_those_shapes": -1.88}, "rVV10's_term_within_the_whole_eV": -0.85, "bader_charges_e": {"net_on_the_adsorbate's_atoms": 0.01, "at_its_closest_bonds_before_and_after": {"adsorbate N (which had bonds to 2 C and 1 Si)": [-1.53, -1.45], "surface Cu": [-0.03, 0.12]}}, "dipole_of_the_free_adsorbate_debye": 0.06, "work_function_clean_and_covered_eV": [4.93, 3.01], "d_band_centre_of_the_clean_site_from_the_fermi_level_eV": {"Cu": -2.6}, "structure": {"about": "In Å, from the slab's nearest atom, with z along the outward normal.", "cell_ang": [[10.07, 0.0, 0.0], [-5.035, 8.721, 0.0], [0.0, 0.0, 27.0]], "adsorbate": ["Si -1.27 -0.56 3.09", "C -1.28 -2.41 3.10", "H -0.40 -2.79 3.62", "H -2.16 -2.78 3.63", "H -1.29 -2.87 2.10", "C -1.27 0.01 4.88", "H -2.15 -0.38 5.40", "H -1.27 1.09 5.00", "H -0.39 -0.39 5.40", "C -3.91 -0.77 2.68", "N -2.75 0.07 2.32", "C -3.08 1.46 2.71", "H -4.81 -0.35 2.21", "H -3.79 -1.79 2.30", "H -4.07 -0.80 3.77", "H -3.97 1.78 2.15", "H -2.27 2.14 2.44", "H -3.29 1.53 3.78", "C 1.36 -0.78 2.67", "N 0.20 0.06 2.31", "C 0.54 1.45 2.70", "H 1.24 -1.80 2.30", "H 1.52 -0.81 3.76", "H 2.26 -0.37 2.21", "H -0.26 2.14 2.45", "H 1.43 1.77 2.15", "H 0.76 1.52 3.78"], "nearest_atoms_of_the_slab": ["Cu 0.00 0.00 0.00", "Cu -2.55 0.00 0.00", "Cu -1.27 -2.19 -0.23", "Cu 1.25 2.20 -0.24", "Cu -3.80 2.21 -0.24", "Cu 2.53 0.00 -0.25", "Cu -5.07 0.00 -0.25", "Cu 1.26 -2.20 -0.24", "Cu -3.80 -2.20 -0.24", "Cu -1.27 2.22 -0.24", "Cu -2.53 -4.36 -0.22", "Cu -0.01 -4.36 -0.22", "Cu 3.76 2.19 -0.22", "Cu 3.76 -2.19 -0.23", "Cu -2.53 4.37 -0.21", "Cu -0.02 4.37 -0.21"]}}, "as_the_other_functionals_relaxed_it": {"rev-vdW-DF2": {"lattice_longer_by_percent": 1.3, "bond_from_its_N_to_Cu_ang": 2.41}, "vdW-DF2": {"lattice_longer_by_percent": 5.4, "binding": "No atom of it is within bonding distance of the surface, and it has no ordinary hydrogen bond.", "distance_from_its_N_to_Cu_ang": 3.04}}, "orbital_levels_from_the_vacuum_eV": {"about": "An empty level within 1.2 eV of the vacuum is left out.", "r²SCAN+rVV10": {"free_adsorbate": {"highest_filled": -4.92}}}, "runs_below": "They are those on the slab with its adsorbate, and any that ran out of memory. The references' had like inputs, and are left out with their warnings. The first steps were stopped after six on purpose, which the DFT code can call a failure.", "run_times": ["relaxations with a learned potential, and not DFT (91 atoms): 49 s on one shared H100.", "search for poses with the learned potential PET-MAD-S 1.6.0 and D3 (91 atoms): 1,710 s on 16 vCPUs (AMD EPYC).", "r²SCAN+rVV10 first steps from several poses in the DFT code, 3 runs (91 atoms): 313 to 654 s each on 8 vCPUs (AMD EPYC).", "r²SCAN+rVV10 relaxation, 3 runs (91 atoms): 78 to 389 s each on 8 vCPUs (AMD EPYC).", "r²SCAN+rVV10 single point (91 atoms): 551 s on 16 vCPUs (AMD EPYC).", "rev-vdW-DF2 relaxation (91 atoms): 183 s on 8 vCPUs (AMD EPYC).", "rev-vdW-DF2 single point (91 atoms): 57 s on 16 vCPUs (AMD EPYC).", "vdW-DF2 relaxation (91 atoms): 268 s on 8 vCPUs (AMD EPYC).", "vdW-DF2 single point (91 atoms): 82 s on 16 vCPUs (AMD EPYC)."]}